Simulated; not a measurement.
{"formula": "Sc2Ni2Ge", "space_group": "Immm", "property": "relaxed structure and formation energy", "method": {"name": "r²SCAN", "program": "dft", "known_error": "On alloys and other crystals with few anions or none in our tests, it missed measured formation enthalpies by 0.05 eV per atom and volumes by 1.5% on average. Its competing phases and elements may have used any of our builds. Put on one zero, their energies agreed within 0.13 meV per atom in nine of ten, but about one magnetic run in fifty ended in another state."}, "notes": ["A learned potential took the relaxation's first steps, and DFT finished it. No distortion of lower symmetry was looked for, except any that an order of spins or orbitals brings, so the crystal may be unstable against one.", "The hull is built from a list of measured and predicted phases of these elements, in the same method. Most of those were relaxed by a learned potential and then loosely by DFT, which in a few left the potential's cell as it was.", "In our tests the cohesive energies of 22 transition metals missed by 0.4 eV per atom on average, and a compound carries its elements' errors in proportion.", "The states at the Fermi level are averaged over about 0.1 eV.", "The formation energy is relative to hcp Sc (ferromagnetic in r²SCAN, unlike the real metal; the moments lower that metal by about 40 meV per Sc atom), ferromagnetic fcc Ni and diamond Ge."], "structure": {"cell": {"a": 4.011, "b": 5.034, "c": 7.746}, "sites": [["Sc", "4i", 0, 0, 0.3009], ["Ni", "4g", 0, 0.2654, 0], ["Ge", "2b", 0, 0.5, 0.5]], "relaxed_in": "r²SCAN", "before_relaxation": {"source": "a guess, made by putting other elements into a known structure and scaling its cell", "space_group": "Immm", "cell": {"a": 3.936, "b": 5.043, "c": 7.98}, "sites": [["Sc", "4i", 0, 0, 0.3024], ["Ni", "4g", 0, 0.2582, 0], ["Ge", "2b", 0, 0.5, 0.5]]}}, "values": {"formation_energy_eV_per_atom": -0.663, "energy_above_hull_meV_per_atom": 47, "cohesive_energy_eV_per_atom": 4.91, "band_gap_eV": 0.0, "states_at_fermi_level_per_eV_per_atom": 0.7, "unenhanced_sommerfeld_coefficient_mJ_per_K2_per_mol_of_atoms": 1.65, "density_g_per_cm3": 5.94, "volume_Å3_per_atom": 15.64, "magnetic_order": "none", "dimensions_of_bonding": 3, "is_polar": false, "nearest_neighbours_Å": {"Ni–Ni": 2.36, "Ni–Ge": 2.41, "Sc–Ni": 2.69}, "neighbours": {"Sc": "6 Ni (2 at 2.69 and 4 at 2.79 Å), 4 Ge (2 at 2.95 and 2 at 3.07 Å) and 5 Sc (1 at 3.09 and 4 at 3.31 Å)", "Ni": "2 Ni at 2.36 and 2.67 Å, 2 Ge at 2.41 Å and 6 Sc (2 at 2.69 and 4 at 2.79 Å)", "Ge": "4 Ni at 2.41 Å and 8 Sc (4 at 2.95 and 4 at 3.07 Å) [icosahedron]"}, "lowest_mixture_of_other_formulas": [{"formula": "ScNi2", "space_group": "Fd-3m", "share_of_atoms": 0.429, "formation_energy_eV_per_atom": -0.488, "structure_is_from": "the Materials Project"}, {"formula": "ScNiGe", "space_group": "Pnma", "share_of_atoms": 0.343, "formation_energy_eV_per_atom": -0.849, "structure_is_from": "the Materials Project"}, {"formula": "Sc5Ge3", "space_group": "P6_3/mcm", "share_of_atoms": 0.229, "formation_energy_eV_per_atom": -0.919, "structure_is_from": "the Materials Project"}], "energy_above_that_mixture_meV_per_atom": 47}, "notes_on_the_results": {"notes": ["Another structure of this formula, one from Alexandria in space group C2/c, lies 2 meV per atom below the crystal, which counts as a tie, and has nearly the same volume.", "No lower state came from starting with parallel or opposed spins."]}, "run_times": {"relaxation_and_ground_state": ["The learned potential PET-OMat, first guess at the structure, which DFT may not use (5 atoms): 9 s on 4 vCPUs (AMD EPYC).", "r²SCAN single point, 11 runs: from 6 s (5 atoms, 576 k-points, light settings) to 42 s (5 atoms, 1,152 k-points) on 4 vCPUs (Intel Xeon), summing to 3.6 min.", "r²SCAN single point, 2 runs (10 atoms, 288 k-points, spin-polarised, light settings): 24 to 29 s each on 16 vCPUs (Intel Xeon).", "r²SCAN relaxation (5 atoms, 576 k-points, 5 steps): 18 s on 4 vCPUs (Intel Xeon).", "r²SCAN relaxation (5 atoms, 1,152 k-points, 5 steps): 12 s on 16 vCPUs (Intel Xeon).", "r²SCAN single point with band energies (5 atoms, 576 k-points, bands at 437 k-points): 22 s on 4 vCPUs (Intel Xeon).", "Together these used 35 vCPU-minutes."]}}